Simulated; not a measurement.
{"formula": "ScRuGa5", "space_group": "P4/mmm", "property": "electric field gradients and quadrupole couplings", "method": {"name": "r²SCAN", "program": "dft", "known_error": "In our tests on 74 crystals, 83 quadrupole couplings of various elements lay typically 10% from the measured ones, and within 25% four times in five, though small ones can be far off."}, "notes": ["The gradients are for atoms at rest. Vzz is the tensor's principal value of largest size. A coupling is the size of eQVzz/h, for the isotope's tabulated quadrupole moment Q (Stone, IAEA, INDC(NDS)-0833, 2021). A site's number counts its element's sites in the structure's order."], "caution": "Some of these results are doubtful; see the notes after them.", "structure": {"cell": {"a": 4.209, "c": 6.661}, "sites": [["Sc", "1a", 0, 0, 0], ["Ru", "1b", 0, 0, 0.5], ["Ga", "1c", 0.5, 0.5, 0], ["Ga", "4i", 0, 0.5, 0.2965]], "relaxed_in": "r²SCAN", "starting_structure": "a calculated one from the Open Quantum Materials Database"}, "values": {"sites": {"Sc": {"Vzz_1e21_V_per_m2": -1.53, "asymmetry": 0.0, "isotope": "45Sc", "quadrupole_coupling_size_MHz": 8.15, "highest_NQR_line_MHz": 1.75}, "Ru": {"Vzz_1e21_V_per_m2": 0.96, "asymmetry": 0.0, "isotope": "101Ru", "quadrupole_coupling_size_MHz": 10.7, "highest_NQR_line_MHz": 3.21}, "Ga1": {"Vzz_1e21_V_per_m2": 3.5, "asymmetry": 0.0, "Vzz_axis": "along c", "isotope": "69Ga", "quadrupole_coupling_size_MHz": 14.5, "highest_NQR_line_MHz": 7.24}, "Ga2": {"Vzz_1e21_V_per_m2": 12.4, "asymmetry": 0.7, "Vzz_axis": "at right angles to c", "isotope": "69Ga", "quadrupole_coupling_size_MHz": 51.3, "highest_NQR_line_MHz": 27.7}}}, "ground_state": {"method": "r²SCAN", "program": "dft", "energy_above_hull_meV_per_atom": 14, "magnetic_order": "none"}, "notes_on_the_results": {"notes": ["By Löwdin's projections, Ga1's p orbital along the axis of Vzz holds 0.67 electrons, and the two across it 0.77 each on average; Ga2's p orbital along the axis of Vzz holds 0.53 electrons, and the two across it 0.76 each on average. These counts move charge from anions to cations, so they compare only between sites with like neighbours, and to about 0.03 electron. In our tests such counts followed large changes of a gradient, but not always those of about 10%.", "At Sc and Ru, a coarser mesh of k-points may change the gradient by up to a quarter, or by 0.04 × 10²¹ V/m² where it is small."]}, "run_times": {"this_property": ["r²SCAN single point with electric field gradients (7 atoms, 3,388 k-points): 11 s on 16 vCPUs (AMD EPYC).", "r²SCAN single point with electric field gradients (7 atoms, 1,536 k-points): 19 s on 4 vCPUs (AMD EPYC).", "r²SCAN single point (7 atoms, 720 k-points): 17 s on 4 vCPUs (AMD EPYC).", "Together these used 5.3 vCPU-minutes."]}}